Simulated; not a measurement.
{"formula": "Cu2Cr3GeS8", "space_group": "R-3m", "property": "shifts of the vibrations at Γ with pressure", "method": {"name": "harmonic modes at Γ, from force constants by displacements in r²SCAN, in cells with 2% less and more volume, with the shape and atoms relaxed, in the same magnetic order", "program": "The DFT code, with our own scripts for the modes and their slopes", "known_error": "In our only test on a metal, Sb, the slope was nearly twice the measured one, while in 14 insulators without moments, half of 62 measured slopes, all under 10 cm⁻¹ per GPa, were met within 0.4."}, "notes": ["A Grüneisen parameter is −d ln ν/d ln V, and a slope is that times the frequency over the bulk modulus, both at zero pressure and 0 K.", "In our tests, two codes' Grüneisen parameters differed by up to 0.15 for lines above 170 cm⁻¹, and mostly by up to 0.4 for those from 90 to 150, and none under 90 was compared. For a line near 90 cm⁻¹ that pressure softens fast, they were −5.9 and −4.4.", "In our tests on 20 non-magnetic metals in r²SCAN, 1.5 times the k-points along each axis changed the highest line's Grüneisen parameter by 3% or less in 18, and by 10 and 14% in the other two.", "The k-points can move a metal's low modes far: in our tests a denser mesh raised one by half in one metal, and made a large imaginary one real in another.", "The remaining notes are on the crystal's structure and ground state.", "Without a U, r²SCAN can turn an insulating sulfide or selenide with moments into a metal, as r²SCAN did GaV₄S₈ in our tests, though most such metals had no gap in HSE06 either.", "r²SCAN can give a metal moments that are too large, or that the real one lacks, and can choose the wrong order."], "caution": "Some of these results are doubtful; see the notes after them.", "values": {"highest_mode_slope_cm-1_per_GPa": 6.2, "highest_mode_gruneisen_parameter": 1.56, "least_gruneisen_parameter_of_modes_from_50_cm-1": 0.1, "modes": [{"frequency_cm-1": 112, "symmetry": "Eu", "allowed_in": "infrared", "gruneisen_parameter": 0.3, "slope_cm-1_per_GPa": 0.3, "kinetic_energy_and_motion": "Ge 52%, Cr 26%, S 21%"}, {"frequency_cm-1": 118, "symmetry": "A2u", "allowed_in": "infrared", "gruneisen_parameter": 0.8, "slope_cm-1_per_GPa": 0.9, "kinetic_energy_and_motion": "Cu 43%, Ge 38%"}, {"frequency_cm-1": 124, "symmetry": "Eg", "allowed_in": "Raman", "gruneisen_parameter": 1.7, "slope_cm-1_per_GPa": 2.2, "kinetic_energy_and_motion": "Cu 91%"}, {"frequency_cm-1": 128, "symmetry": "Eu", "allowed_in": "infrared", "gruneisen_parameter": 0.9, "slope_cm-1_per_GPa": 1.1, "kinetic_energy_and_motion": "Cu 56%, Cr 22%, S 20%"}, {"frequency_cm-1": 131, "symmetry": "A1g", "allowed_in": "Raman", "gruneisen_parameter": 1.7, "slope_cm-1_per_GPa": 2.4, "kinetic_energy_and_motion": "Cu 89%"}, {"frequency_cm-1": 139, "symmetry": "A1u", "allowed_in": "neither Raman nor infrared", "gruneisen_parameter": 0.1, "slope_cm-1_per_GPa": 0.1, "kinetic_energy_and_motion": "Cr 61%, S 39%"}, {"frequency_cm-1": 182, "symmetry": "Eu", "allowed_in": "infrared", "gruneisen_parameter": 0.63, "slope_cm-1_per_GPa": 1.2, "kinetic_energy_and_motion": "Cr 57%, S 25%, Ge 16%"}, {"frequency_cm-1": 223, "symmetry": "A2u", "allowed_in": "infrared", "gruneisen_parameter": 1.84, "slope_cm-1_per_GPa": 4.3, "kinetic_energy_and_motion": "Ge 35%, Cu 31%, Cr 19%"}, {"frequency_cm-1": 229, "symmetry": "Eu", "allowed_in": "infrared", "gruneisen_parameter": 1.35, "slope_cm-1_per_GPa": 3.2, "kinetic_energy_and_motion": "Cr 47%, S 26%, Cu 19%"}, {"frequency_cm-1": 236, "symmetry": "Eg", "allowed_in": "Raman", "gruneisen_parameter": 1.17, "slope_cm-1_per_GPa": 2.9, "kinetic_energy_and_motion": "S 100%"}, {"frequency_cm-1": 251, "symmetry": "A2g", "allowed_in": "neither Raman nor infrared", "gruneisen_parameter": 1.1, "slope_cm-1_per_GPa": 2.9, "kinetic_energy_and_motion": "S 100%; stretches Cr–S"}, {"frequency_cm-1": 252, "symmetry": "Eg", "allowed_in": "Raman", "gruneisen_parameter": 1.05, "slope_cm-1_per_GPa": 2.8, "kinetic_energy_and_motion": "S 100%; stretches Cr–S"}, {"frequency_cm-1": 256, "symmetry": "A2u", "allowed_in": "infrared", "gruneisen_parameter": 1.03, "slope_cm-1_per_GPa": 2.7, "kinetic_energy_and_motion": "Cr 49%, S 36%"}, {"frequency_cm-1": 270, "symmetry": "Eu", "allowed_in": "infrared", "gruneisen_parameter": 1.51, "slope_cm-1_per_GPa": 4.2, "kinetic_energy_and_motion": "S 77%, Cr 16%"}, {"frequency_cm-1": 284, "symmetry": "A1g", "allowed_in": "Raman", "gruneisen_parameter": 1.4, "slope_cm-1_per_GPa": 4.1, "kinetic_energy_and_motion": "S 96%"}, {"frequency_cm-1": 286, "symmetry": "Eg", "allowed_in": "Raman", "gruneisen_parameter": 1.58, "slope_cm-1_per_GPa": 4.7, "kinetic_energy_and_motion": "S 95%"}, {"frequency_cm-1": 302, "symmetry": "Eu", "allowed_in": "infrared", "gruneisen_parameter": 1.43, "slope_cm-1_per_GPa": 4.5, "kinetic_energy_and_motion": "S 69%, Cr 31%; stretches Cr–S"}, {"frequency_cm-1": 306, "symmetry": "A2u", "allowed_in": "infrared", "gruneisen_parameter": 1.11, "slope_cm-1_per_GPa": 3.5, "kinetic_energy_and_motion": "Cr 61%, S 38%; stretches Cr–S"}, {"frequency_cm-1": 306, "symmetry": "A1u", "allowed_in": "neither Raman nor infrared", "gruneisen_parameter": 1.39, "slope_cm-1_per_GPa": 4.4, "kinetic_energy_and_motion": "S 61%, Cr 39%; stretches Cr–S"}, {"frequency_cm-1": 308, "symmetry": "Eu", "allowed_in": "infrared", "gruneisen_parameter": 1.36, "slope_cm-1_per_GPa": 4.4, "kinetic_energy_and_motion": "S 57%, Cr 43%; stretches Cr–S"}, {"frequency_cm-1": 335, "symmetry": "A1g", "allowed_in": "Raman", "gruneisen_parameter": 1.99, "slope_cm-1_per_GPa": 7.0, "kinetic_energy_and_motion": "S 93%; stretches Cu–S"}, {"frequency_cm-1": 335, "symmetry": "Eg", "allowed_in": "Raman", "gruneisen_parameter": 1.66, "slope_cm-1_per_GPa": 5.8, "kinetic_energy_and_motion": "S 97%; stretches Cu–S and Cr–S"}, {"frequency_cm-1": 360, "symmetry": "Eu", "allowed_in": "infrared", "gruneisen_parameter": 1.63, "slope_cm-1_per_GPa": 6.1, "kinetic_energy_and_motion": "S 63%, Cr 31%; stretches Cr–S"}, {"frequency_cm-1": 363, "symmetry": "A2u", "allowed_in": "infrared", "gruneisen_parameter": 1.64, "slope_cm-1_per_GPa": 6.2, "kinetic_energy_and_motion": "S 67%, Cr 29%; stretches Cr–S"}, {"frequency_cm-1": 383, "symmetry": "A2u", "allowed_in": "infrared", "gruneisen_parameter": 1.77, "slope_cm-1_per_GPa": 7.0, "kinetic_energy_and_motion": "S 88%; stretches Cr–S and Cu–S"}, {"frequency_cm-1": 384, "symmetry": "A1g", "allowed_in": "Raman", "gruneisen_parameter": 1.56, "slope_cm-1_per_GPa": 6.2, "kinetic_energy_and_motion": "S 100%; stretches Cu–S and Cr–S"}], "bulk_modulus_GPa": 96, "percent_change_of_axes_for_1_percent_of_volume": {"a": 0.35, "c": 0.3}}, "structure": {"cell": {"a": 6.971, "c": 17.23}, "sites": [["Cu", "6c", 0, 0, 0.3728], ["Cr", "9d", 0.5, 0, 0.5], ["Ge", "3a", 0, 0, 0], ["S", "6c", 0, 0, 0.2417], ["S", "18h", 0.1578, 0.8422, 0.0867]], "relaxed_in": "r²SCAN", "starting_structure": "a guess, made by putting other elements into another crystal's structure, and relaxing or resizing it with learned potentials"}, "ground_state": {"method": "r²SCAN", "program": "dft", "energy_above_hull_meV_per_atom": 0, "magnetic_order": "antiferromagnetic"}, "notes_on_the_results": {"notes": ["If it's really a metal, free electrons largely hide the infrared lines.", "A separate calculation of its harmonic spectrum, by frozen waves, found no imaginary mode at its own wavevectors."]}, "run_times": {"this_property": ["r²SCAN relaxation in a fixed cell, 5 runs (28 atoms, 196 k-points, spin-polarised): from 27 s (1 step) to 50 s (4 steps) on 16 vCPUs (AMD EPYC), summing to 3.3 min.", "r²SCAN finite-difference Γ-point phonons with their ground state, 3 runs (28 atoms, 196 k-points, spin-polarised): 26 to 98 min each on 16 vCPUs, summing to 2.5 h.", "Together these used 42 vCPU-hours."]}}